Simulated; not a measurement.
{"formula": "HgCd3Te4", "space_group": "P-43m", "property": "piezoelectric response", "method": {"name": "r²SCAN+rVV10, from the Berry phases and stresses of strained cells, the Born charges and the vibrations at Γ, at 0 K, with the response to a field in r²SCAN", "program": "dft", "known_error": "In our tests of r²SCAN on three crystals like wurtzite, d₃₃ was 2 to 20% from the measured one, and a soft crystal's coefficients, or those whose electrons' and atoms' parts largely cancel, can be much further off."}, "notes": ["The coefficients are the independent ones of one domain, in Voigt's notation, with x along a and y in the plane of a and b. e is for a held strain, and d for a free crystal.", "The remaining notes are on the crystal's structure and ground state.", "The ground state's two gaps alone don't show whether spin–orbit coupling has inverted the bands.", "Without spin–orbit coupling, a narrow gap in r²SCAN+rVV10 of a compound of Sb, Te, Hg or Tl can be too wide as well as too narrow.", "With spin–orbit coupling a gap in r²SCAN+rVV10 is usually too narrow, unless the bands are inverted, so it needn't be nearer the real one than the gap without."], "caution": "Some of these results are doubtful; see the notes after them.", "values": {"largest_longitudinal_e_C_per_m2": 0.11, "largest_longitudinal_d_pC_per_N": 2.8, "largest_shear_d_pC_per_N": 4.8, "size_of_hydrostatic_d_pC_per_N": 0.0, "largest_longitudinal_g_mV_m_per_N": 23.5, "largest_thickness_coupling_k2_percent": 0.1, "largest_shear_thickness_coupling_k2_percent": 0.4, "largest_clamped_film_e31f_C_per_m2": 0.1, "largest_harvesting_figure_GPa": 0.1, "e_C_per_m2": {"e14": 0.09}, "d_pC_per_N": {"d14": 4.8}, "elastic_constants_GPa": {"C11": 53.3, "C12": 37.8, "C44": 19.4}}, "structure": {"cell": {"a": 6.519}, "sites": [["Hg", "1a", 0, 0, 0], ["Cd", "3c", 0, 0.5, 0.5], ["Te", "4e", 0.2506, 0.2506, 0.2506]], "relaxed_in": "r²SCAN+rVV10", "starting_structure": "an ordered model of a disordered alloy, made by putting other elements into a structure from the Materials Project or the Crystallography Open Database and relaxing it with the learned potential PET-OMat"}, "ground_state": {"method": "r²SCAN+rVV10", "program": "dft", "energy_above_hull_meV_per_atom": 4, "magnetic_order": "none"}, "notes_on_the_results": {"notes": ["The longitudinal e is largest in size along [111], at +0.11 C/m². Of that, −0.79 comes from the electrons with the atoms held, and +0.90 from the atoms' shifts, to which the vibration at 135 cm⁻¹ (65% Cd and 35% Te, by kinetic energy) gives +0.49.", "A plate's most nearly longitudinal thickness vibration has a coupling k² of up to 0.1%, with the plate's normal along [111]. Along it, the static permittivity with the cell held is 13.2, and the stiffness against stretching is 69 GPa. A shear thickness vibration's k² is up to 0.4%, with the normal along [110]. Its motion is along (x, y, z) = (0.00, 0.00, 1.00), with an e of 0.09 C/m² in size and a stiffness at zero field of 19.4 GPa. The static permittivity along that normal is 13.2.", "In a film that its substrate holds in the plane, the transverse coefficient e₃₁,f, which is the charge on its faces for a stretch in the plane, is up to 0.10 C/m² in size, with the film's normal along [111]. With that normal, e₃₁,f is −0.10 C/m² for any stretch in the plane. Of the −0.10, +0.74 comes from the electrons with the atoms held, and −0.84 from the atoms' shifts, to which the vibration at 135 cm⁻¹ (65% Cd and 35% Te, by kinetic energy) gives −0.46. The harvesting figure e₃₁,f²/ε is up to 0.1 GPa, with the normal along [111], where the film's relative permittivity is 13.2.", "In size, the largest longitudinal d is 2.8 pC/N, along [111]. The largest voltage coefficient g of a plate with electrodes on its faces, which is d over the free crystal's permittivity, both along its normal, is 23.5 mV m/N, along [111]. The largest shear coefficient of any cut is 4.8 pC/N in size, with the field along [001], and the shear in the plane normal to the field. The crystal isn't polar, so an equal pressure on all sides gives no polarisation.", "The electrons' and the atoms' parts largely cancel, so e and the figures that follow from it are rough.", "Spin–orbit coupling may invert the bands, and these values, which leave it out, could then be far off."]}, "run_times": {"this_property": ["r²SCAN+rVV10 finite-difference Γ-point phonons with their ground state (8 atoms, 128 k-points): 31 s on 16 vCPUs (AMD EPYC).", "r²SCAN DFPT permittivity and Born charges with their ground state (8 atoms, 128 k-points, 128-point k-mesh for the density and further k-points of its own for the field's response): 41 s on 16 vCPUs (AMD EPYC).", "r²SCAN+rVV10 single point with Berry-phase polarisation (8 atoms, 7×7×7 k-mesh): 96 s on 4 vCPUs (Intel Xeon).", "r²SCAN+rVV10 single point with Berry-phase polarisation, 2 runs (8 atoms, 7×7×7 k-mesh): 48 to 52 s each on 16 vCPUs (AMD EPYC).", "Together these used 52 vCPU-minutes."]}}